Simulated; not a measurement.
{"formula": "Ba(OH)2·3H2O", "space_group": "Pnma", "property": "spin–orbit splittings at the band edges", "method": {"name": "r²SCAN with spin–orbit coupling", "program": "dft", "known_error": "In our tests on 11 semiconductors with no atom heavier than tellurium, r²SCAN's split-off energies were typically 5% under the measured ones (in Carrier and Wei, arXiv:cond-mat/0403409), while its gaps are usually too narrow, and its spin splittings have had only one test against measurement (Sakano et al., arXiv:1205.3005)."}, "notes": ["The bands, and so the gap, were made self-consistent with spin–orbit coupling, with no atom moved.", "The crystal has an inversion, which with time reversal keeps every level twofold, so no band's spins are split.", "The remaining notes are on the crystal's structure and ground state.", "The gap in r²SCAN+rVV10 is typically 20 to 30% too narrow, by our tests."], "values": {"r²SCAN_gap_without_the_coupling_eV": 5.58, "r²SCAN_gap_with_the_coupling_eV": 5.58, "valence_top_at": "Γ", "conduction_bottom_at": "Γ", "valence_spin_splitting_meV": 0, "valence_spin_splitting_coefficient_α_eV_Å": 0, "conduction_spin_splitting_meV": 0, "conduction_spin_splitting_coefficient_α_eV_Å": 0}, "structure": {"cell": {"a": 7.527, "b": 11.192, "c": 5.876}, "sites": [["Ba", "4c", 0.0337, 0.25, 0.078], ["O", "4c", 0.3946, 0.25, 0.9733], ["O", "8d", 0.0586, 0.0784, 0.7561], ["O", "8d", 0.2273, 0.0971, 0.3673], ["H", "8d", 0.0391, 0.5225, 0.2592], ["H", "8d", 0.0482, 0.6801, 0.396], ["H", "8d", 0.1686, 0.0839, 0.5196], ["H", "8d", 0.1965, 0.525, 0.8348]], "relaxed_in": "r²SCAN+rVV10", "starting_structure": "a measured one from the Crystallography Open Database"}, "ground_state": {"method": "r²SCAN+rVV10", "program": "dft", "energy_above_hull_meV_per_atom": 0, "magnetic_order": "none"}, "notes_on_the_results": {"notes": ["Without the coupling, neither edge is a threefold level that lies clear of the other bands, so no split-off energy is given."]}, "run_times": {"this_property": ["r²SCAN single point (56 atoms, 16 k-points): 19 s on 4 vCPUs (AMD EPYC).", "r²SCAN single point (56 atoms, 80 k-points): 10 s on 16 vCPUs (AMD EPYC).", "r²SCAN single point with band energies, 2 runs (56 atoms, 16 k-points): 8 s (bands at 4 k-points) and 24 s (bands at 58 k-points) on 16 vCPUs (AMD EPYC).", "r²SCAN+SOC single point with band energies (56 atoms, 16 k-points, with a search for the band edges over many further k-points): 26 s on 16 vCPUs (AMD EPYC).", "Together these used 19 vCPU-minutes."]}}